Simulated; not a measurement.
{"formula": "GeTe", "space_group": "R3m", "property": "infrared spectrum", "method": {"name": "r²SCAN+rVV10, from the harmonic vibrations at Γ and the Born charges, with the response to a field in r²SCAN", "program": "dft", "known_error": "In our tests of r²SCAN on 200 measured infrared and Raman lines of 41 crystals, half of the frequencies were within 1.6% and nine in ten within 7%, soft ones worst, but no intensity was compared with a measurement."}, "notes": ["The lines are at their harmonic, transverse frequencies. Stability away from Γ wasn't calculated. Intensities are areas, averaged over directions and for a mole of the formula as it's written. A relative one has the largest as 100. Brackets give the direction of the field that is absorbed. Only the main shares of the kinetic energy are given.", "The values leave out spin–orbit coupling.", "The remaining notes are on the crystal's structure and ground state.", "A real form can lie above another if it is made at high pressure or temperature. DFT can also misrank two forms, as r²SCAN puts rutile above anatase, and hcp Co above bcc.", "Without spin–orbit coupling, a narrow gap in r²SCAN+rVV10 of a compound of Sb, Te, Hg or Tl can be too wide as well as too narrow."], "caution": "The crystal's structure or ground state is in some doubt; see the notes after the results.", "structure": {"cell": {"a": 4.172, "c": 10.811}, "sites": [["Ge", "3a", 0, 0, 0], ["Te", "3a", 0, 0, 0.4677]], "relaxed_in": "r²SCAN+rVV10", "starting_structure": "a calculated one from the Materials Project"}, "values": {"infrared_active_lines": 2, "strongest_line_cm-1": 98, "its_intensity_km_per_mol": 1307, "total_intensity_km_per_mol": 1498, "highest_polar_longitudinal_frequency_cm-1": 169, "lines": [{"frequency_cm-1": 98, "symmetry": "E (⊥ c)", "relative_intensity": 100, "raman_active": true, "kinetic_energy": "Ge 64%, Te 36%"}, {"frequency_cm-1": 151, "symmetry": "A1 (∥ c)", "relative_intensity": 15, "raman_active": true, "kinetic_energy": "Ge 64%, Te 36%"}]}, "measured": ["The measured highest Raman-active phonon that isn't an LO mode is about 127 cm⁻¹, by Raman scattering (quoted by Hase et al., arXiv:1011.3624, 2010).", "Another published value of the highest Raman-active phonon that isn't an LO mode is 122 cm⁻¹, at 300 K, by Raman scattering, on a film (Andrikopoulos et al., arXiv:cond-mat/0602167, 2006).", "A measured frequency includes anharmonicity, which a harmonic one leaves out, and a mode that the measurement doesn't see can lie higher."], "ground_state": {"method": "r²SCAN+rVV10", "program": "dft", "energy_above_hull_meV_per_atom": 24, "magnetic_order": "none"}, "notes_on_the_results": {"notes": ["By symmetry, the optical modes are A1 + E, seen in both Raman and infrared spectra.", "The measured lines, matched by symmetry and order, are as quoted by Wang et al. (PMC8269605).", "The Born charges, as means over directions and each element's atoms, are 4.72 for Ge and −4.72 for Te.", "The remaining notes are on the crystal's structure and ground state.", "The crystal lies 24 meV per atom above another structure of this formula, one from Alexandria in space group R-3m, whose strongest bonds, judged by their lengths, form layers."]}, "run_times": {"this_property": ["r²SCAN+rVV10 finite-difference Γ-point phonons with their ground state (2 atoms, 9×9×9 k-mesh): 20 s on 16 vCPUs (AMD EPYC).", "r²SCAN DFPT permittivity and Born charges with their ground state (2 atoms, 9×9×9 k-mesh, 12×12×12 k-mesh for the field's response in a reduced basis): 2.2 min on 4 vCPUs (AMD EPYC).", "Together these used 14 vCPU-minutes."]}}